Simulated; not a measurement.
{"formula": "Ca3Bi2", "space_group": "P-3m1", "property": "phonon spectrum", "method": {"name": "harmonic phonons by finite displacements in r²SCAN+rVV10", "program": "The DFT code for the forces and phonopy 4.13 for the interpolation, with our own scripts for the force constants and sums", "known_error": "In our tests of r²SCAN on insulators without moments, the highest optical frequency at Γ, without any longitudinal shift, was typically 1.3% from the measured one (91 crystals) and the entropy at 298 K 1.2% (62), with nine in ten within about 6 and 4%, but one soft polar mode was 30% too low."}, "notes": ["The force constants are from frozen waves at 8 distinct wavevectors, on a superlattice that is at least 14 Å across.", "The LO–TO splitting is from Born charges and ε∞ found by perturbation theory with r²SCAN.", "The optical frequencies at Γ are without the shift of the longitudinal modes.", "The sums over the modes are given whether or not the crystal survives to each temperature, and leave out anharmonicity and thermal expansion.", "An instability between the calculated wavevectors could be missed, as could a weak one to a uniform strain.", "The Debye temperature is that of a Debye spectrum with the same mean frequency, and can lie far from the usual one, which rests on the sound waves.", "The dispersion's lines are in the reciprocal axes of the conventional cell, and run from Γ up to the wave that doubles the primitive cell. A point with * is interpolated, which is least sure for the lowest branches, and can make a real mode imaginary. At ζ = 0 the longitudinal modes have their shift for that direction.", "The vibrations are calculated without spin–orbit coupling, which can shift them with such heavy atoms.", "The remaining notes are on the crystal's structure and ground state.", "Without spin–orbit coupling, the gap in r²SCAN+rVV10 of a compound of Pb, Bi or Po can be far wider than the real one, as it is in PbTe and Bi₂Te₃.", "With spin–orbit coupling a gap in r²SCAN+rVV10 is usually too narrow, so it needn't be nearer the real one than the gap without."], "caution": "The crystal's structure or ground state is in some doubt; see the notes after the results.", "structure": {"cell": {"a": 5.206, "c": 7.456}, "sites": [["Ca", "1a", 0, 0, 0], ["Ca", "2d", "1/3", "2/3", 0.3376], ["Bi", "2d", "1/3", "2/3", 0.7802]], "relaxed_in": "r²SCAN+rVV10", "starting_structure": "a calculated one from the Open Quantum Materials Database"}, "values": {"has_imaginary_modes": false, "highest_frequency_cm-1": 223, "optical_frequencies_at_gamma_cm-1": [60, 60, 73, 110, 130, 130, 149, 171, 174, 174, 186, 186], "highest_longitudinal_frequency_at_gamma_cm-1": 196, "frequencies_at_zone_boundary_cm-1": {"L": [22, 50, 51, 61, 78, 87, 106, 113, 126, 130, 152, 178, 189, 195, 223], "A": [41, 41, 41, 46, 46, 60, 130, 130, 142, 154, 169, 174, 174, 186, 186], "M": [41, 55, 58, 64, 76, 79, 106, 118, 120, 133, 160, 171, 191, 194, 206]}, "dispersion_cm-1": {"(ζ, 0, 0)": {"ζ = 0": [0, 0, 0, 60, 60, 73, 110, 130, 147, 149, 171, 174, 186, 186, 196], "ζ = 1/8*": [16, 19, 30, 61, 62, 72, 112, 127, 137, 153, 164, 173, 188, 190, 196], "ζ = 1/4*": [29, 36, 55, 62, 68, 69, 116, 123, 124, 148, 157, 173, 191, 193, 199], "ζ = 3/8*": [38, 49, 62, 63, 72, 75, 110, 119, 120, 138, 158, 171, 192, 193, 204], "ζ = 1/2": [41, 55, 58, 64, 76, 79, 106, 118, 120, 133, 160, 171, 191, 194, 206]}, "(ζ, ζ, 0)": {"ζ = 0": [0, 0, 0, 60, 60, 73, 110, 130, 147, 149, 171, 174, 186, 186, 196], "ζ = 1/6": [33, 41, 60, 65, 68, 69, 112, 120, 126, 146, 154, 175, 191, 196, 196], "ζ = 1/4*": [42, 52, 61, 69, 75, 76, 107, 108, 120, 145, 154, 177, 193, 195, 195], "ζ = 1/3": [45, 57, 57, 73, 78, 78, 104, 104, 117, 151, 151, 180, 191, 191, 193], "ζ = 1/2": [41, 55, 58, 64, 76, 79, 106, 118, 120, 133, 160, 171, 191, 194, 206]}, "(0, 0, ζ)": {"ζ = 0": [0, 0, 0, 60, 60, 73, 130, 130, 149, 150, 174, 174, 174, 186, 186], "ζ = 1/8*": [12, 12, 12, 59, 59, 72, 130, 130, 147, 151, 173, 174, 174, 186, 186], "ζ = 1/4*": [24, 24, 24, 56, 56, 69, 130, 130, 144, 153, 171, 174, 174, 186, 186], "ζ = 3/8*": [34, 34, 35, 51, 51, 64, 130, 130, 142, 153, 170, 174, 174, 186, 186], "ζ = 1/2": [41, 41, 41, 46, 46, 60, 130, 130, 142, 154, 169, 174, 174, 186, 186]}}, "density_of_states": {"bin_width_cm-1": 20, "percent_of_modes": [1, 5, 15, 16, 2, 13, 10, 10, 8, 14, 5, 0]}, "mean_frequency_cm-1": 117, "mean_frequency_by_element_cm-1": {"Ca": 149, "Bi": 68}, "debye_temperature_of_the_mean_frequency_K": 224, "widest_gap_cm-1": 17, "branch_groups": [{"branches": 6, "range_cm-1": [0, 87], "kinetic_energy_percent": {"Bi": 88, "Ca": 12}}, {"branches": 9, "range_cm-1": [104, 223], "kinetic_energy_percent": {"Ca": 92}}], "zero_point_energy_meV_per_atom": 21.7, "vibrational_free_energy_meV_per_atom": {"50 K": 20, "100 K": 13, "200 K": -15, "298 K": -55, "600 K": -221, "1000 K": -501}, "vibrational_entropy_J_per_K_mol_atoms": {"50 K": 8.1, "100 K": 19.0, "200 K": 34.0, "298 K": 43.5, "600 K": 60.6, "1000 K": 73.3}, "isochoric_heat_capacity_J_per_K_mol_atoms": {"50 K": 11.8, "100 K": 19.3, "200 K": 23.3, "298 K": 24.2, "600 K": 24.7, "1000 K": 24.9}, "isochoric_specific_heat_at_298_K_J_per_g_K": 0.224, "mean_on_site_force_constant_N_per_m": {"Ca": 57, "Bi": 74}, "rms_displacement_along_one_axis_at_298_K_Å": {"Ca": 0.142, "Bi": 0.129}, "rms_displacement_along_one_axis_at_0_K_Å": {"Ca": 0.058, "Bi": 0.039}, "rms_displacement_by_axis_at_298_K_Å": {"Ca": {"c": 0.165, "perpendicular to c": 0.129}, "Bi": {"c": 0.152, "perpendicular to c": 0.116}}}, "ground_state": {"method": "r²SCAN+rVV10", "program": "dft", "energy_above_hull_meV_per_atom": 27, "magnetic_order": "none"}, "notes_on_the_results": {"notes": ["The zone's boundary is listed only where a wave doubles the cell. The softest mode there has 76% of its kinetic energy on Bi and 24% on Ca, and moves the atoms mostly along c.", "The remaining notes are on the crystal's structure and ground state.", "The crystal lies 27 meV per atom above another structure of this formula, one from our own calculations in space group Pnma."]}, "run_times": {"this_property": ["r²SCAN+rVV10 single point, 7 runs (5 atoms, 144 k-points): 9 to 20 s each on 4 vCPUs (AMD EPYC), summing to 1.9 min.", "r²SCAN+rVV10 single point, 30 runs: from 9 s (10 atoms, 72 k-points) to 49 s (30 atoms, 24 k-points) on 16 vCPUs (AMD EPYC), summing to 11 min.", "r²SCAN DFPT permittivity and Born charges with their ground state (5 atoms, 144 k-points, further k-points of its own for the field's response): 26 s on 16 vCPUs (AMD EPYC).", "phonopy, phonon spectrum and thermal properties from given force constants (5 atoms): 2 s on 4 vCPUs (AMD EPYC).", "phonopy, phonon density of states from given force constants (5 atoms): 2 s on 4 vCPUs (AMD EPYC).", "phonopy, phonon dispersion from given force constants (5 atoms): 1 s on 4 vCPUs (AMD EPYC).", "Together these used 3.1 vCPU-hours."]}}